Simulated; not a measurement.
{"formula": "LaFe4Sb12", "space_group": "Im-3", "property": "relaxed structure and ground state", "method": {"name": "RPBE", "program": "dft", "in_general": "The crystal is relaxed with density functional theory in a plane-wave PAW code, using RPBE, a GGA functional, with spin. DFT starts from a learned potential's guess (PET-MAD or PET-OMat) where that lies near the starting structure, and from the starting structure too where the guess goes far. A few collinear magnetic orders are tried wherever a moment survives, and the relaxation keeps the starting symmetry unless such an order lowers it. All this is at 0 K, for perfectly ordered crystals, without zero-point energy, spin–orbit coupling, a Hubbard U or long-range dispersion forces."}, "structure": {"cell": {"a": 9.261}, "sites": [["La", "2a", 0, 0, 0], ["Fe", "8c", 0.25, 0.25, 0.25], ["Sb", "24g", 0, 0.1625, 0.3351]], "relaxed_in": "RPBE", "starting_structure": "a calculated one from the Materials Project", "before_relaxation": {"space_group": "Im-3", "cell": {"a": 9.139}, "sites": [["La", "2a", 0, 0, 0], ["Fe", "8c", 0.25, 0.25, 0.25], ["Sb", "24g", 0, 0.1626, 0.3357]]}}, "values": {"volume_Å3_per_atom": 23.36, "density_g_per_cm3": 7.62, "formation_energy_eV_per_atom": -0.176, "band_gap_eV": 0.0, "magnetic_order": "ferromagnetic", "net_spin_moment_μB_per_formula_unit": 0.99, "largest_atomic_spin_moment_μB": 0.37}, "notes_on_the_results": {"notes": ["Relaxed LaFe₄Sb₁₂: space group Im-3, 17 atoms in the primitive cell, 23.36 Å³ per atom, 7.62 g/cm³", "Neighbours: La has 12 Sb at 3.45 Å [distorted icosahedron]. Fe has 6 Sb at 2.58 Å [octahedron, angles 85 to 95°]. Sb has 2 Fe at 2.58 Å (128° apart), 2 Sb at 3.01 and 3.05 Å and 1 La at 3.45 Å.", "Formation energy: −0.176 eV per atom, from double hcp La (space group P6_3/mmc), ferromagnetic bcc Fe (space group Im-3m) and rhombohedral Sb (space group R-3m).", "Magnetism: undecided, since the lowest states are too close to rank with confidence. One has opposed spins and no net moment, and the results here are for another, which is ferromagnetic, with a net moment of 0.99 μB per formula unit (μ₀M = 0.029 T). The moments within atomic spheres, whose radii are about 0.4 of each atom's shortest bond and so grow with it, are La −0.07, Fe 0.37 μB. DFT often gives a metal weak moments that the real one lacks, so these may not be real.", "This is the lowest state found from ten collinear starts. On the structure relaxed from parallel spins, rougher runs with fewer k-points give the states these energies in meV per Fe, by the share of Fe–Fe pairs that are opposed: parallel, 0; 1/3 at 4.63 Å, +4.1; all at 4.63 Å, +6.6; no moments, +12.2. With each relaxed and with the full k-points, the best other state lies 3.9 meV per Fe higher.", "Band gap (RPBE): none, so it is a metal. The density of states at the Fermi level, averaged over about 0.1 eV, is 0.57 per eV per atom. Its spin polarisation is 99%, in favour of the minority spin. It is on the verge of being a half-metal, and isn't counted as one: the majority spin has a gap of 0.57 eV, with the Fermi level within 0.05 eV of its lower edge."]}, "run_times": {"this_calculation": ["RPBE single point, 7 runs (17 atoms): from 8 s (5×5×5 k-mesh, light settings) to 26 s (6×6×6 k-mesh, spin-polarised) on 4 vCPUs (AMD EPYC), summing to 1.9 min.", "RPBE single point, 8 runs (spin-polarised): from 9 s (34 atoms, 54 k-points, light settings) to 67 s (34 atoms, 108 k-points) on 16 vCPUs, summing to 3.6 min.", "RPBE relaxation, 5 runs (spin-polarised): from 20 s (17 atoms, 5×5×5 k-mesh, 5 steps) to 94 s (34 atoms, 54 k-points, 8 steps) on 16 vCPUs, summing to 4.4 min.", "RPBE single point, 3 runs (17 atoms, 5×5×5 k-mesh, spin-polarised, light settings): 17 s to 3.0 min each on 16 vCPUs (AMD EPYC), summing to 3.6 min.", "RPBE single point with band energies, 2 runs (17 atoms, 6×6×6 k-mesh, spin-polarised): 13 s (bands at 35 k-points) and 19 s (bands at 23 k-points) on 16 vCPUs (AMD EPYC).", "Together these used 3.4 vCPU-hours."]}}